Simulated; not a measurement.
{"formula": "BaMo2O5(SeO3)2", "space_group": "Cmc2_1", "property": "phonon spectrum", "method": {"name": "harmonic phonons by finite displacements in r²SCAN", "program": "The DFT code for the forces and phonopy 4.13 for the interpolation, with our own scripts for the force constants and sums", "known_error": "In our tests of r²SCAN on insulators without moments, the highest optical frequency at Γ, without any longitudinal shift, was typically 1.3% from the measured one (91 crystals) and the entropy at 298 K 1.2% (62), with nine in ten within about 6 and 4%, but one soft polar mode was 30% too low."}, "notes": ["The force constants are from frozen waves at 6 distinct wavevectors, on a superlattice that is at least 15 Å across.", "The LO–TO splitting is from Born charges and ε∞ found by perturbation theory with r²SCAN.", "The optical frequencies at Γ are without the shift of the longitudinal modes.", "The sums over the modes are given whether or not the crystal survives to each temperature, and leave out anharmonicity and thermal expansion.", "An instability between the calculated wavevectors could be missed, as could a weak one to a uniform strain.", "The Debye temperature is that of a Debye spectrum with the same mean frequency, and can lie far from the usual one, which rests on the sound waves.", "The dispersion's lines are in the reciprocal axes of the conventional cell, and run from Γ up to the wave that doubles the primitive cell. A point with * is interpolated, which is least sure for the lowest branches, and can make a real mode imaginary. At ζ = 0 the longitudinal modes have their shift for that direction. Only the lowest and the highest modes are listed, and … stands for the rest.", "Wavevectors q are in the reciprocal axes of the conventional cell.", "The remaining notes are on the crystal's structure and ground state.", "The gap in r²SCAN is typically 20 to 30% too narrow, by our tests."], "structure": {"cell": {"a": 15.847, "b": 7.99, "c": 7.847}, "sites": [["Ba", "4a", 0, 0.2281, 0], ["Mo", "8b", 0.1082, 0.2661, 0.4886], ["Se", "8b", 0.2087, 0.0849, 0.1384], ["O", "4a", 0, 0.184, 0.4106], ["O", "8b", 0.0897, 0.2422, 0.7026], ["O", "8b", 0.0915, 0.4757, 0.4582], ["O", "8b", 0.1409, 0.2263, 0.2258], ["O", "8b", 0.1424, 0.0066, 0.9886], ["O", "8b", 0.2354, 0.2784, 0.5095]], "relaxed_in": "r²SCAN", "starting_structure": "a calculated one from the Materials Project"}, "values": {"has_imaginary_modes": false, "highest_frequency_cm-1": 986, "optical_frequencies_at_gamma_cm-1": [34, 45, 59, 68, 70, 78, 79, 81, 89, 90, 90, 99, 102, 102, 107, 108, 112, 114, 122, 123, 125, 135, 151, 154, 158, 161, 162, 168, 178, 182, 185, 198, 204, 212, 212, 228, 229, 233, 248, 252, 257, 257, 278, 294, 294, 296, 301, 328, 329, 332, 334, 348, 353, 362, 365, 376, 392, 395, 395, 401, 415, 431, 445, 450, 453, 466, 475, 524, 526, 533, 537, 568, 580, 661, 662, 672, 700, 703, 742, 745, 757, 827, 828, 830, 839, 896, 907, 907, 934, 959, 961, 964, 969], "highest_longitudinal_frequency_at_gamma_cm-1": 986, "frequencies_at_zone_boundary_cm-1": {"q = (1, 0, 0)": [32, 48, 50, 51, 55, 60, 61, 66, 72, 75, 79, 80, 84, 86, 96, 103, 106, 117, 119, 119, 122, 129, 131, 136, 139, 142, 146, 153, 154, 165, 166, 171, 182, 192, 193, 194, 196, 210, 218, 232, 235, 256, 263, 264, 270, 288, 291, 301, 305, 320, 324, 329, 332, 339, 354, 357, 365, 370, 381, 382, 400, 401, 407, 410, 437, 447, 450, 456, 469, 486, 517, 523, 542, 547, 574, 648, 665, 672, 695, 703, 710, 740, 748, 800, 830, 830, 834, 838, 894, 907, 908, 934, 959, 963, 964, 970], "q = (1/2, 1/2, 1/2)": [34, 34, 52, 52, 64, 64, 68, 68, 74, 74, 84, 84, 89, 89, 101, 101, 115, 115, 118, 118, 122, 122, 130, 130, 142, 142, 152, 152, 161, 161, 168, 168, 183, 183, 190, 190, 207, 207, 220, 220, 233, 233, 254, 254, 290, 290, 296, 296, 317, 317, 326, 326, 331, 331, 352, 352, 367, 367, 373, 373, 401, 401, 403, 403, 440, 440, 450, 450, 475, 475, 533, 533, 536, 536, 581, 581, 672, 672, 677, 677, 749, 749, 754, 754, 831, 831, 832, 832, 901, 901, 924, 924, 962, 962, 983, 983], "q = (1/2, 1/2, 0)": [37, 42, 45, 51, 54, 62, 68, 73, 79, 79, 81, 83, 88, 89, 90, 101, 107, 113, 114, 116, 120, 126, 127, 136, 139, 142, 150, 151, 156, 162, 168, 172, 179, 180, 200, 201, 205, 210, 215, 220, 237, 257, 258, 262, 274, 284, 304, 305, 309, 319, 319, 326, 334, 334, 346, 352, 369, 370, 372, 380, 398, 399, 401, 409, 439, 441, 448, 454, 474, 476, 528, 529, 536, 543, 588, 590, 660, 661, 703, 705, 709, 720, 768, 777, 827, 828, 833, 833, 892, 908, 913, 944, 959, 962, 976, 977], "q = (0, 0, 1/2)": [42, 42, 48, 48, 61, 61, 64, 64, 76, 76, 91, 91, 91, 91, 99, 99, 100, 100, 108, 108, 117, 117, 129, 129, 143, 143, 149, 149, 165, 165, 177, 177, 182, 182, 199, 199, 210, 210, 220, 220, 250, 250, 250, 250, 273, 273, 302, 302, 303, 303, 330, 330, 334, 334, 354, 354, 366, 366, 379, 379, 395, 395, 409, 409, 438, 438, 451, 451, 480, 480, 529, 529, 535, 535, 573, 573, 669, 669, 678, 678, 751, 751, 756, 756, 828, 828, 835, 835, 901, 901, 932, 932, 960, 960, 977, 977], "q = (1, 0, 1/2)": [49, 49, 56, 56, 62, 62, 66, 66, 81, 81, 84, 84, 88, 88, 106, 106, 113, 113, 113, 113, 118, 118, 133, 133, 142, 142, 145, 145, 159, 159, 166, 166, 185, 185, 194, 194, 203, 203, 224, 224, 243, 243, 259, 259, 278, 278, 298, 298, 311, 311, 326, 326, 339, 339, 353, 353, 372, 372, 374, 374, 404, 404, 406, 406, 438, 438, 451, 451, 481, 481, 525, 525, 541, 541, 591, 591, 670, 670, 679, 679, 753, 753, 760, 760, 829, 829, 834, 834, 902, 902, 927, 927, 961, 961, 974, 974]}, "dispersion_cm-1": {"(ζ, 0, 0)": {"ζ = 0": [0, 0, 0, 34, 45, 59, 68, 70, 78, 79, 81, 89, 90, 90, 99, 102, 103, "…", 934, 959, 963, 964, 969], "ζ = 1/2*": [28, 30, 35, 48, 55, 57, 63, 66, 71, 74, 77, 79, 86, 91, 95, "…", 934, 959, 963, 964, 970], "ζ = 1": [32, 48, 50, 51, 55, 60, 61, 66, 72, 75, 79, 80, 84, 86, 96, "…", 934, 959, 963, 964, 970]}, "(0, ζ, 0)": {"ζ = 0": [0, 0, 0, 34, 45, 59, 68, 71, 79, 81, 89, 90, 90, 92, 99, 102, 103, "…", 951, 959, 961, 969, 986], "ζ = 1/2*": [42, 45, 47, 50, 55, 59, 65, 71, 75, 79, 79, 85, 86, 90, 96, "…", 944, 959, 963, 976, 978], "ζ = 1": [32, 48, 50, 51, 55, 60, 61, 66, 72, 75, 79, 80, 84, 86, 96, "…", 934, 959, 963, 964, 970]}, "(0, 0, ζ)": {"ζ = 0": [0, 0, 0, 34, 45, 60, 68, 70, 78, 79, 81, 90, 90, 97, 99, 102, 102, "…", 934, 959, 961, 964, 984], "ζ = 1/4*": [24, 30, 37, 49, 53, 59, 66, 70, 74, 79, 79, 80, 91, 93, 101, "…", 933, 960, 961, 969, 983], "ζ = 1/2": [42, 42, 48, 48, 61, 61, 64, 64, 76, 76, 91, 91, 91, 91, 99, 99, 100, 100, 108, 108, 117, 117, 129, 129, 143, 143, 149, 149, 165, 165, "…", 835, 835, 901, 901, 932, 932, 960, 960, 977, 977]}}, "density_of_states": {"bin_width_cm-1": 50, "percent_of_modes": [3, 13, 12, 9, 6, 6, 7, 7, 6, 3, 4, 2, 0, 4, 2, 2, 4, 1, 3, 4]}, "mean_frequency_cm-1": 369, "mean_frequency_by_element_cm-1": {"Ba": 86, "Mo": 267, "Se": 251, "O": 435}, "debye_temperature_of_the_mean_frequency_K": 709, "widest_gap_cm-1": 51, "branch_groups": [{"branches": 64, "range_cm-1": [0, 415], "kinetic_energy_percent": {"O": 60, "Mo": 16, "Se": 15}}, {"branches": 4, "range_cm-1": [431, 458], "kinetic_energy_percent": {"O": 84}}, {"branches": 2, "range_cm-1": [466, 491], "kinetic_energy_percent": {"O": 83, "Mo": 15}}, {"branches": 4, "range_cm-1": [517, 547], "kinetic_energy_percent": {"O": 79, "Se": 17}}, {"branches": 10, "range_cm-1": [568, 800], "kinetic_energy_percent": {"O": 86, "Se": 12}}, {"branches": 4, "range_cm-1": [827, 841], "kinetic_energy_percent": {"O": 91}}, {"branches": 4, "range_cm-1": [892, 951], "kinetic_energy_percent": {"O": 83, "Mo": 16}}, {"branches": 4, "range_cm-1": [959, 986], "kinetic_energy_percent": {"O": 91}}], "zero_point_energy_meV_per_atom": 68.7, "vibrational_free_energy_meV_per_atom": {"50 K": 68, "100 K": 66, "200 K": 53, "298 K": 34, "600 K": -62, "1000 K": -244}, "vibrational_entropy_J_per_K_mol_atoms": {"50 K": 2.6, "100 K": 7.4, "200 K": 15.9, "298 K": 22.7, "600 K": 37.4, "1000 K": 49.4}, "isochoric_heat_capacity_J_per_K_mol_atoms": {"50 K": 4.6, "100 K": 9.4, "200 K": 15.3, "298 K": 18.7, "600 K": 22.8, "1000 K": 24.1}, "isochoric_specific_heat_at_298_K_J_per_g_K": 0.451, "mean_on_site_force_constant_N_per_m": {"Ba": 75, "Mo": 741, "Se": 524, "O": 249}, "rms_displacement_along_one_axis_at_298_K_Å": {"Ba": 0.109, "Mo": 0.093, "Se": 0.096, "O": 0.132}, "rms_displacement_along_one_axis_at_0_K_Å": {"Ba": 0.041, "Mo": 0.037, "Se": 0.04, "O": 0.066}, "rms_displacement_by_axis_at_298_K_Å": {"Ba": {"a": 0.097, "b": 0.12, "c": 0.109}, "Mo": {"a": 0.078, "b": 0.102, "c": 0.097}, "Se": {"a": 0.083, "b": 0.102, "c": 0.102}, "O": {"a": 0.117, "b": 0.14, "c": 0.137}}}, "ground_state": {"method": "r²SCAN", "program": "dft", "energy_above_hull_meV_per_atom": 0, "magnetic_order": "none"}, "notes_on_the_results": {"notes": ["The zone's boundary is listed only where a wave doubles the cell. The softest mode there has 68% of its kinetic energy on O, 19% on Mo and 12% on Se. O moves furthest."]}, "run_times": {"this_property": ["r²SCAN single point (32 atoms, 48 k-points): 84 s on 4 vCPUs (AMD EPYC).", "r²SCAN single point, 222 runs: from 20 s (32 atoms, 48 k-points) to 63 s (64 atoms, 24 k-points) on 16 vCPUs (AMD EPYC), summing to 2.5 h.", "r²SCAN DFPT permittivity and Born charges with their ground state (32 atoms, 36 k-points, further k-points of its own for the field's response): 37 s on 16 vCPUs (AMD EPYC).", "phonopy, phonon spectrum and thermal properties from given force constants (32 atoms): 8 s on 4 vCPUs (AMD EPYC).", "phonopy, phonon density of states from given force constants (32 atoms): 3 s on 4 vCPUs (AMD EPYC).", "phonopy, phonon dispersion from given force constants (32 atoms): 2 s on 4 vCPUs (AMD EPYC).", "Together these used 40 vCPU-hours."]}}